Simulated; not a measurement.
{"formula": "NbTe2", "space_group": "Fmm2", "property": "one free layer's structure and bands, and the energy to peel it off the crystal", "method": {"name": "r²SCAN+rVV10, with HSE06 for the gap that is marked so", "program": "dft", "known_error": "Layers with moments or a Hubbard U are all but untested against measurement, and in our tests of r²SCAN+rVV10 on others its exfoliation energies lay within the wide scatter of measurements for three crystals and 35% under the one measurement for a fourth, the gaps of 11 monolayers were on average a fifth narrower than tunnelling spectra give on a substrate (which itself narrows them), and the ionisation energies of three dichalcogenides were within 0.15 eV of the usual values on a substrate, so that with the narrow gaps their affinities came out 0.4 to 0.6 eV too large, while wide-gap BN's ionisation energy was 1.5 eV too small. Those tests were all without HSE06."}, "notes": ["The layer's other figures leave out spin–orbit coupling.", "The free layer keeps the order of spins that it has within the crystal, and no other was tried.", "The shortest contact between the crystal's layers is Te–Te.", "The layer was relaxed with about 14 Å of vacuum between its images, keeping its symmetry, and wasn't tested for distortions or unstable vibrations. Its cell is converged to about 0.3% by its stress, with any steps made between relaxations in fixed cells.", "The space group and the ground state are the bulk crystal's, as are the sizes of the errors in the later notes, though their warnings about the method hold for the layer too.", "The remaining notes are on the crystal's structure and ground state.", "r²SCAN+rVV10 can give a metal moments that are too large, or that the real one lacks, and can choose the wrong order."], "caution": "Some of these results are doubtful; see the notes after them.", "structure": {"free_layer": {"layer_group_in_its_standard_setting": "p-6m2", "cell": {"a": 3.702, "b": 3.702, "gamma": 120.0}, "columns": ["element", "x", "y", "height_Å", "moment_within_its_sphere_μB"], "atoms": [["Nb", 0.0, 0.0, 0.0, 0.69], ["Te", 0.3333, 0.6667, -1.829, -0.02], ["Te", 0.3333, 0.6667, 1.829, -0.02]], "relaxed_in": "r²SCAN+rVV10"}, "bulk_crystal": {"cell": {"a": 3.721, "b": 14.172, "c": 6.39}, "sites": [["Nb", "4a", 0, 0, 0], ["Te", "8c", 0, 0.1285, 0.3344]], "relaxed_in": "r²SCAN+rVV10", "starting_structure": "a calculated one from the Alexandria database"}}, "values": {"exfoliation_energy_meV_per_Å2": 20.5, "exfoliation_energy_meV_per_atom": 81, "exfoliation_energy_from_a_better_stacking_meV_per_Å2": 22.4, "layer_band_gap_eV": 0.09, "layer_gap_is_direct": false, "layer_least_direct_gap_within_one_spin_eV": 0.69, "layer_valence_top_at": "K", "layer_conduction_bottom_at": "a point 0.8 of the way from Γ to M", "layer_band_gap_hse06_eV": 0.42, "layer_band_gap_with_spin_orbit_eV": 0.0, "layer_ionisation_energy_eV": 5.19, "layer_electron_affinity_eV": 5.1, "layer_magnetic_order": "ferromagnetic", "layer_net_moment_μB_per_formula_unit": 1.0, "layer_thickness_between_outermost_nuclei_Å": 3.66, "layer_strain_when_freed_percent": {"least": -0.5, "greatest": 0.4}, "layer_spacing_in_the_crystal_Å": 7.09, "shortest_contact_between_layers_Å": 3.91}, "ground_state": {"method": "r²SCAN+rVV10", "program": "dft", "energy_above_hull_meV_per_atom": 11, "magnetic_order": "ferromagnetic", "kind_of_order_is_decided_in_this_method": false}, "notes_on_the_results": {"notes": ["By an estimate from runs of rigid layers, the crystal would gain 1.9 meV/Å² by sliding its layers to another stacking.", "The edges of the layer's gap belong to opposite spins.", "Where the edges lie is less sure than the gap, since other valleys may come close.", "In HSE06, by the DFT code, at the same positions and without spin–orbit coupling, the layer's gap is 0.42 eV. The crystal's gap in HSE06 is zero.", "In the DFT code's r²SCAN+rVV10, the layer's gap is none, or under 0.05 eV, with spin–orbit coupling and 0.09 eV without. The run with the coupling was started with the spins along the layer's normal. The coupling may have inverted the bands, which wasn't tested.", "r²SCAN can give a metal moments that the real one lacks, so the layer's may be false, and so may the gap that it has with them.", "The remaining notes are on the crystal's structure and ground state.", "The crystal lies 11 meV per atom above another structure of this formula, a measured one (COD 2310357) in space group C2/m.", "The magnetic order is undecided, since the lowest states are too close to rank with confidence."]}, "run_times": {"this_property": ["r²SCAN+rVV10 single point, 15 runs (3 atoms, 2,250 k-points, spin-polarised): 25 s to 1.9 min each on 16 vCPUs (Intel Xeon), summing to 14 min.", "r²SCAN+rVV10 single point, 2 runs (3 atoms, 225 k-points, spin-polarised, cell with vacuum): 17 to 36 s each on 4 vCPUs (Intel Xeon).", "r²SCAN+rVV10 relaxation in a fixed cell, 4 runs (3 atoms, 225 k-points, spin-polarised, cell with vacuum, 4 steps): 17 to 19 s each on 16 vCPUs (Intel Xeon), summing to 72 s.", "r²SCAN+rVV10 single point with band energies, 2 runs (3 atoms, 225 k-points, bands at 110 k-points, spin-polarised, cell with vacuum): 17 to 18 s each on 16 vCPUs (Intel Xeon).", "r²SCAN+rVV10 single point with band energies, 5 runs (3 atoms, spin-polarised, cell with vacuum): from 19 s to 28 s (both of those: 225 k-points, bands at 12 k-points) on 4 vCPUs (Intel Xeon), summing to 2.0 min.", "HSE06 single point with band energies, 2 runs (3 atoms, spin-polarised): 36 s (72 k-points, bands at 2 k-points, cell with vacuum) and 36 s (189 k-points, bands at 8 k-points) on 16 vCPUs (Intel Xeon).", "PBEsol+U single point, 2 runs (3 atoms, spin-polarised): 5 s (16 k-points, cell with vacuum) and 5 s (32 k-points) on 4 vCPUs.", "HSE06 single point, 2 runs (3 atoms, spin-polarised): 19 s (72 k-points, cell with vacuum) and 19 s (189 k-points) on 16 vCPUs.", "r²SCAN+rVV10+SOC single point with band energies (3 atoms, 162 k-points, bands at 15 k-points, cell with vacuum): 36 s on 4 vCPUs (Intel Xeon).", "Together these used 5.0 vCPU-hours."]}}